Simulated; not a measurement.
{"formula": "Cs3CmF6", "space_group": "P2_1/c", "property": "electric field gradients and quadrupole couplings", "method": {"name": "r²SCAN", "program": "dft", "known_error": "In our tests on 74 crystals, none a known magnet or with a U, 83 quadrupole couplings lay typically 10% from the measured ones, but small ones can be far off, and in four salts with nearly degenerate d orbitals Fe's Mössbauer splittings were mostly 1.6 to 3 times too large."}, "notes": ["The gradients are for atoms at rest. Vzz is the tensor's principal value of largest size. A coupling is the size of eQVzz/h, for the isotope's tabulated quadrupole moment Q (Stone, IAEA, INDC(NDS)-0833, 2021). A site's number counts its element's sites in the structure's order.", "Spin–orbit coupling is left out, which can move the gradients at and beside Cm. In our tests it moved some heavy elements' by next to nothing, and Bi's in Bi₂Se₃ by over half.", "The gradients are those of the magnetic state, whose order, uneven filling of the orbitals or slight distortion can give a site a gradient or an asymmetry that the structure's symmetry forbids. Where it makes a site's atoms differ, the largest is given. An NQR line leaves out the hyperfine field of that order, which would split it.", "The remaining notes are on the crystal's structure and ground state.", "Nearly all the compounds of Cm from which the hull is built are copies of like elements' compounds, so a missing competing phase is likelier than usual.", "The gap of a halide in r²SCAN is typically 25 to 35% too narrow, by our tests.", "With spin–orbit coupling a gap in r²SCAN is usually too narrow, so it needn't be nearer the real one than the gap without.", "r²SCAN can choose the wrong magnetic order, or give one to a crystal that really has none."], "caution": "Some of these results are doubtful; see the notes after them.", "structure": {"cell": {"a": 6.966, "b": 7.23, "c": 12.032, "beta": 124.87}, "sites": [["Cs", "2a", 0, 0, 0], ["Cs", "4e", 0.2306, 0.0463, 0.7466], ["Cm", "2d", 0.5, 0, 0.5], ["F", "4e", 0.1921, 0.1757, 0.4554], ["F", "4e", 0.2612, 0.7465, 0.4304], ["F", "4e", 0.3911, 0.0553, 0.2847]], "relaxed_in": "r²SCAN", "starting_structure": "a guess, made by putting other elements into another crystal's structure, with its cell estimated from like compounds, by learned potentials and a fit to DFT's volumes"}, "values": {"sites": {"Cs1": {"Vzz_1e21_V_per_m2": -4.39, "asymmetry": 0.48, "Vzz_axis": "at 35° to its shortest bond (to F)", "isotope": "133Cs", "quadrupole_coupling_size_MHz": 0.364, "highest_NQR_line_MHz": 0.076}, "Cs2": {"Vzz_1e21_V_per_m2": -4.96, "asymmetry": 0.79, "Vzz_axis": "at 68° to its shortest bond (to F)", "isotope": "133Cs", "quadrupole_coupling_size_MHz": 0.412, "highest_NQR_line_MHz": 0.082}, "Cm": {"Vzz_1e21_V_per_m2": null}, "F1": {"Vzz_1e21_V_per_m2": -0.72, "asymmetry": 0.83}, "F2": {"Vzz_1e21_V_per_m2": 0.96, "asymmetry": 0.74}, "F3": {"Vzz_1e21_V_per_m2": 1.0, "asymmetry": 0.11}}}, "ground_state": {"method": "r²SCAN", "program": "dft", "energy_above_hull_meV_per_atom": 18, "magnetic_order": "ferromagnetic", "kind_of_order_is_decided_in_this_method": false}, "notes_on_the_results": {"notes": ["In 10²¹ V/m², Vzz comes out as +8.17 (asymmetry 0.22) at Cm. That isn't given as a value, since the f shell may be partly filled, and this calculation can't be relied on for which of its orbitals are filled.", "Where the asymmetry is near 1, Vzz's sign and axis say little.", "The remaining notes are on the crystal's structure and ground state.", "The magnetic order is undecided, since the lowest states are too close to rank with confidence.", "The gap depends on the order: in r²SCAN and on the same k-points, another state, with opposed spins and no net moment, has a gap that is 0.06 eV wider."]}, "run_times": {"this_property": ["r²SCAN single point with electric field gradients (20 atoms, 90 k-points, spin-polarised): 58 s on 16 vCPUs (Intel Xeon)."]}}